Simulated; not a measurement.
{"title": "On fluorinated α-Al₂O₃(0001), with 15.3 F per nm², one Al atom takes 2 C₂H₅ in exchange for the surface's halide", "sort": "ligand exchange", "process": "A model of a step in thermal atomic layer etching. Materials and reagents are varied systematically, so this pair needn't be a known or workable etch.", "surface": "fluorinated α-Al₂O₃(0001), with 15.3 F per nm². The reacting atom is one of the top Al atoms, chosen for its bonds to F. It starts with 3 O and 3 F as neighbours, of which no F is terminal.", "notation": "Each energy is that of its equation's right side less the left, so it's negative where energy is released. What isn't in square brackets is a gas.", "series": [{"series": "On fluorides and fluorinated surfaces, a metal atom takes 2 C₂H₅ in exchange for the surface's halide", "what_changes": "the surface", "here": "fluorinated α-Al₂O₃(0001), with 15.3 F per nm²"}, {"series": "On surfaces of Al₂O₃ that end in a halide, a metal atom takes 2 C₂H₅ in exchange for the surface's halide", "what_changes": "the face or the site", "here": "fluorinated α-Al₂O₃(0001), with 15.3 F per nm²"}, {"series": "On fluorinated α-Al₂O₃(0001), with 15.3 F per nm², one Al atom takes 2 of an anionic ligand in exchange for the surface's halide", "what_changes": "the ligand", "here": "C₂H₅"}, {"series": "On fluorinated α-Al₂O₃(0001), with 15.3 F per nm², one Al atom takes one C₂H₅ after another", "what_changes": "their number", "here": 2}], "method": {"slab": "The slab was cut from the bulk crystal, with 4 Al–O₃–Al layers, of which the lowest is held. Each outer Al and its three O were replaced by three F. Its back has the same ending, which is held too. For this record DFT relaxed all but the 28 held atoms of the slab's 126 (Al₄₂O₄₂F₄₂), in a periodic cell of 12.58 by 12.58 Å at 120° (1.37 nm²) that is 25 Å high.", "dft": "Plane-wave PAW DFT in our DFT code, with a cutoff of 570 eV (around which the plane waves fade out), the Γ point alone, Gaussian smearing of 0.02 eV and a dipole correction. Each gas is one molecule in a box, at the same cutoff. Structures were converged on r²SCAN+rVV10's own forces, to 0.03 eV/Å unless a doubt says otherwise, by our optimiser, in which a learned potential only chooses the next point. Each energy is then a single point with a search for lower electronic states, magnetic ones included. The values in HSE06-D3(BJ), rev-vdW-DF2, RPBE and ωB97M-V are such single points on r²SCAN+rVV10's structures, and not those methods' own minima or saddles. RPBE has no dispersion term, so can put a state that dispersion binds, as it does a large adsorbed molecule, far too high.", "search": "Each changed surface was searched with the potential PET-MAD-S 1.6, learned from r²SCAN without spin, with D3(BJ) added, in 144 to 480 relaxations from random starts, short hot dynamics, ligands placed anew and hops of anions. Only forms in which every ligand is whole and bonded to the reacting atom, and no other metal atom has moved by over 1.6 Å, were counted. Those counts include a deeper search, from new starts and with more moves of anions, for the surface with 2 C₂H₅ on its Al atom and 2 F fewer and the surface without its Al atom and 3 F. The vacancy was also searched without the limit on moves, which gained 0.1 eV at most. Molecules' shapes and spins were searched with the learned potential OrbMol-v2. DFT relaxed the lowest one or few of each, and its own lowest is given. A lower form may exist."}, "known_errors": ["This sort missed our check against the temperatures at which chlorosilanes and TiCl₄ begin to etch fluoride powders, which tests only an order. Over 17 cases, the energy of an atom's whole removal from one flat face in r²SCAN+rVV10 put 28 of 38 like pairs (74%) in the measured order, where the mark was 75% and chance gives 50%. Those cases rest on seven slabs, and no other ligand or sort of surface was tested.", "A search with twice the effort and another seed led DFT to a form of one of the changed surfaces over 0.1 eV lower in 11 of 46 repeated cases (by up to 1.33 eV). Those repeats were made without any deeper search. On halides, slabs with 1.5 to 2.1 times the atoms changed 12 cases' energies by 0.076 eV on average (2.1% of their mean size), and by at most 0.22. VASP, on the same structures and where it found the same total moments, changed 26 cases' energies by 0.035 eV on average (1.3% of their mean size), and by at most 0.18. A finer k-mesh changed 24 cases' energies by 0.007 eV on average (0.2% of their mean size), and by at most 0.08.", "With two or more ligands on the atom, one search alone can miss a far lower form. ", "Molecules and crystals passed our check of the changes between like cases, against measured or tabulated enthalpies, which include the vibrations that these energies lack. r²SCAN+rVV10's mean errors, with their shares of the enthalpies' mean size, were 0.17 eV (5%) for 19 sublimations of halides, 0.10 eV (9%) for 13 gaseous dimers and adducts, 0.31 eV (33%) for 9 gas reactions that each exchange two to four F for Cl (half of it from InF₃ alone) and 0.33 eV (35%) for 4 reactions that form gaseous acetylacetonates. In the first two groups its values mostly lie above the enthalpies. On r²SCAN+rVV10's structures the four shares were 4, 8, 50 and 52% in HSE06-D3(BJ); 11, 10, 39 and 46% in rev-vdW-DF2; 43, 42, 41 and 53% in RPBE; 4, 5, 35 and 24% in ωB97M-V.", "Energies are electronic ones, extrapolated to no smearing, with no zero-point, thermal or entropy terms and no spin–orbit coupling. They hold for this slab and coverage, and the slab's size wasn't varied for this case.", "These are differences between minima. No barrier was calculated, nor any decomposition of the ligands, and each gas is the one written molecule, though some would condense or form larger ones."], "doubts": ["Its metal atoms are sixfold, under a closed layer of bridging F, so it's probably far less reactive than a rough fluorinated surface."], "values": [{"quantity": "energy to take up the last ligand from its acid", "definition": "[the surface with 1 C₂H₅ on its Al atom and 1 F fewer] + C₂H₆ → [the surface with 2 C₂H₅ on its Al atom and 2 F fewer] + HF", "eV": {"r²SCAN+rVV10": 3.58, "HSE06-D3(BJ)": 3.34, "rev-vdW-DF2": 3.43, "RPBE": 3.92, "ωB97M-V": 3.45}, "agreement": "The 4 methods with dispersion agree on the sign, and span 0.24 eV, or 7% of r²SCAN+rVV10's value. RPBE, without dispersion, has the same sign as r²SCAN+rVV10."}, {"quantity": "energy for the atom to leave with its ligands", "definition": "[the surface with 2 C₂H₅ on its Al atom and 2 F fewer] → [the surface without its Al atom and 3 F] + AlF(C₂H₅)₂", "eV": {"r²SCAN+rVV10": 2.01, "HSE06-D3(BJ)": 1.97, "rev-vdW-DF2": 1.28, "RPBE": -1.13, "ωB97M-V": 1.96}, "agreement": "The 4 methods with dispersion agree on the sign, and span 0.73 eV, or 36% of r²SCAN+rVV10's value. RPBE, without dispersion, has the opposite sign to r²SCAN+rVV10."}, {"quantity": "energy for the atom to leave as its plain halide", "definition": "[the starting surface] → [the surface without its Al atom and 3 F] + AlF₃", "eV": {"r²SCAN+rVV10": 4.86, "HSE06-D3(BJ)": 4.6, "rev-vdW-DF2": 4.01, "RPBE": 2.45, "ωB97M-V": 4.67}, "agreement": "The 4 methods with dispersion agree on the sign, and span 0.85 eV, or 17% of r²SCAN+rVV10's value. RPBE, without dispersion, has the same sign as r²SCAN+rVV10."}, {"quantity": "energy of the whole removal from this site", "definition": "[the starting surface] + 2 C₂H₆ → [the surface without its Al atom and 3 F] + AlF(C₂H₅)₂ + 2 HF", "eV": {"r²SCAN+rVV10": 8.87, "HSE06-D3(BJ)": 8.35, "rev-vdW-DF2": 7.82, "RPBE": 6.24, "ωB97M-V": 8.55}, "agreement": "The 4 methods with dispersion agree on the sign, and span 1.05 eV, or 12% of r²SCAN+rVV10's value. RPBE, without dispersion, has the same sign as r²SCAN+rVV10."}, {"quantity": "dimerisation energy of the product", "definition": "2 AlF(C₂H₅)₂ → (AlF(C₂H₅)₂)₂", "eV": {"r²SCAN+rVV10": -2.04, "HSE06-D3(BJ)": -1.92, "rev-vdW-DF2": -1.75, "RPBE": -1.28, "ωB97M-V": -1.96}, "agreement": "The 4 methods with dispersion agree on the sign, and span 0.29 eV, or 14% of r²SCAN+rVV10's value. RPBE, without dispersion, has the same sign as r²SCAN+rVV10."}, {"quantity": "energy to take up the last ligand from another reagent", "definition": "[the surface with 1 C₂H₅ on its Al atom and 1 F fewer] + Zn(C₂H₅)₂ → [the surface with 2 C₂H₅ on its Al atom and 2 F fewer] + ZnF(C₂H₅)", "eV": {"r²SCAN+rVV10": 2.26, "HSE06-D3(BJ)": 2.12, "rev-vdW-DF2": 2.16, "RPBE": 2.64, "ωB97M-V": 2.18}, "agreement": "The 4 methods with dispersion agree on the sign, and span 0.14 eV, or 6% of r²SCAN+rVV10's value. RPBE, without dispersion, has the same sign as r²SCAN+rVV10."}, {"quantity": "energy of the whole removal from this site by that reagent", "definition": "[the starting surface] + 2 Zn(C₂H₅)₂ → [the surface without its Al atom and 3 F] + AlF(C₂H₅)₂ + 2 ZnF(C₂H₅)", "eV": {"r²SCAN+rVV10": 6.23, "HSE06-D3(BJ)": 5.91, "rev-vdW-DF2": 5.29, "RPBE": 3.68, "ωB97M-V": 6.02}, "agreement": "The 4 methods with dispersion agree on the sign, and span 0.94 eV, or 15% of r²SCAN+rVV10's value. RPBE, without dispersion, has the same sign as r²SCAN+rVV10."}], "states": {"about": "All of these are r²SCAN+rVV10's, unless a key names another method. An atom's number is its place in the cell, and a bonded neighbour is any atom within about 1.3 times the sum of the covalent radii. A slab's gap and edges are those of the whole thin slab at its k-points, surface states and underside included, so they aren't the material's own. Where a molecule has no bound empty level, its LUMO is a state of its box. The dipole is the whole cell's, and is positive where its positive end is on top. Numbers differ from state to state. Positions are those of the reacting atom, its ligands and their bonded neighbours, or of the atoms around a vacancy, with the vacuum along +z.", "each": [{"state": "the starting surface", "formula": "Al₄₂O₄₂F₄₂", "bonded_neighbours_Å": {"Al104": "F113 1.76, F116 1.76, F120 1.76, O79 1.92, O74 1.92, O73 1.92"}, "bonds_that_tie_it_to_the_surface_Å": {"Al104": [1.76, 1.76, 1.76, 1.92, 1.92, 1.92]}, "bader_charges_e": {"Al104": 2.62}, "gap_eV": {"r²SCAN+rVV10": 7.71, "HSE06-D3(BJ)": 8.7}, "band_edges_from_the_vacuum_eV": {"r²SCAN+rVV10": {"highest_filled": -9.32, "lowest_empty": -1.61}, "HSE06-D3(BJ)": {"highest_filled": -10.19, "lowest_empty": -1.5}}, "dipole_e_Å": -0.04, "positions_Å": "O73 1.11 0.96 10.24; O74 0.28 -1.44 10.24; O79 -1.39 0.48 10.24; Al104 0.00 0.00 11.48; F113 1.52 -0.31 12.31; F116 -1.03 -1.15 12.31; F120 -0.49 1.47 12.31"}, {"state": "the surface with 1 C₂H₅ on its Al atom and 1 F fewer", "formula": "Al₄₂C₂H₅O₄₂F₄₁", "other_starts_relaxed_by_dft_lie_higher_by_eV": [0.0, 0.33], "bonded_neighbours_Å": {"Al104": "F119 1.78, F115 1.79, O73 1.93, O74 1.95, O79 2.02, C126 2.02"}, "bonds_that_tie_it_to_the_surface_Å": {"Al104": [1.78, 1.79, 1.93, 1.95, 2.02]}, "ligands'_bonds_to_metal_atoms_Å": ["C₂H₅: C126–Al95 2.34, C126–Al104 2.02"], "rise_from_its_starting_place_Å": 0.08, "bader_charges_e": {"Al104": 2.58, "C126": -0.86, "sum over the ligands": -0.74}, "gap_eV": {"r²SCAN+rVV10": 6.3, "HSE06-D3(BJ)": 7.08}, "dipole_e_Å": 0.15}, {"state": "the surface with 2 C₂H₅ on its Al atom and 2 F fewer", "formula": "Al₄₂C₄H₁₀O₄₂F₄₀", "other_starts_relaxed_by_dft_lie_higher_by_eV": [0.17, 0.24, 0.41], "bonded_neighbours_Å": {"Al104": "F113 1.82, O79 1.94, O74 1.99, O73 2.02, H134 1.98, C125 2.03, C132 2.13"}, "bonds_that_tie_it_to_the_surface_Å": {"Al104": [1.82, 1.94, 1.99, 2.02]}, "ligands'_bonds_to_metal_atoms_Å": ["C₂H₅: C125–Al96 2.29, C125–Al104 2.03", "C₂H₅: C132–Al92 2.18, C132–Al104 2.13"], "rise_from_its_starting_place_Å": 0.14, "bader_charges_e": {"Al104": 2.55, "C125": -0.87, "C132": -0.84, "sum over the ligands": -1.52}, "gap_eV": {"r²SCAN+rVV10": 6.15, "HSE06-D3(BJ)": 6.91}, "band_edges_from_the_vacuum_eV": {"r²SCAN+rVV10": {"highest_filled": -7.31, "lowest_empty": -1.16}, "HSE06-D3(BJ)": {"highest_filled": -7.93, "lowest_empty": -1.03}}, "dipole_e_Å": 0.3, "positions_Å": "O73 1.09 0.97 10.29; O74 0.27 -1.45 10.26; O79 -1.40 0.47 10.31; Al92 -1.74 2.06 11.25; Al96 -0.88 -2.58 11.20; Al104 -0.06 -0.03 11.62; F113 1.60 -0.42 12.24; C125 -1.09 -1.15 12.97; C126 -0.25 -1.28 14.27; H127 -1.80 -0.33 13.09; H128 -1.80 -1.96 13.05; H129 0.40 -0.43 14.46; H130 -0.92 -1.37 15.13; H131 0.38 -2.16 14.25; C132 -0.32 1.68 12.86; C133 -1.04 1.86 14.22; H134 0.55 1.07 13.15; H135 0.24 2.59 12.66; H136 -1.61 0.97 14.52; H137 -0.31 2.05 15.00; H138 -1.74 2.69 14.21"}, {"state": "C₂H₆", "formula": "C₂H₆", "bonded_neighbours_Å": {"H1": "C2 1.09"}, "bader_charges_e": {"H1": -0.02, "C2": 0.06}}, {"state": "HF", "formula": "HF", "bonded_neighbours_Å": {"H1": "F2 0.92"}, "bader_charges_e": {"H1": 0.72, "F2": -0.72}}, {"state": "the surface without its Al atom and 3 F", "formula": "Al₄₁O₄₂F₃₉", "bonded_neighbours_Å": {"O74": "Al96 1.75, Al70 1.79, Al62 1.88", "O79": "Al92 1.75, Al69 1.79, Al62 1.88", "O73": "Al95 1.75, Al67 1.79, Al62 1.88", "Al96": "O74 1.75, O78 1.82, O83 1.86, F112 1.85, F118 1.86", "Al92": "O79 1.75, O76 1.82, O82 1.86, F106 1.85, F116 1.86", "Al95": "O73 1.75, O81 1.82, O88 1.86, F115 1.85, F111 1.86", "F116": "Al103 1.78, Al92 1.86", "F111": "Al99 1.78, Al95 1.86"}, "gap_eV": {"r²SCAN+rVV10": 6.72, "HSE06-D3(BJ)": 7.78}, "dipole_e_Å": 0.28, "positions_Å": "O73 7.45 11.89 10.23; O74 6.58 9.39 10.23; O79 4.84 11.39 10.23; Al92 4.46 12.93 10.98; Al95 8.96 11.46 10.98; Al96 5.44 8.29 10.98; F111 8.82 12.80 12.26; F116 3.37 12.13 12.26"}, {"state": "AlF(C₂H₅)₂", "formula": "AlC₄H₁₀F", "bonded_neighbours_Å": {"Al1": "F2 1.66, C3 1.95, C10 1.95"}, "bader_charges_e": {"Al1": 2.39, "F2": -0.89, "C3": -0.71, "C10": -0.71}, "homo_lumo_gap_eV": {"r²SCAN+rVV10": 5.49, "HSE06-D3(BJ)": 6.07}, "positions_Å": "Al1 7.94 8.82 8.05; F2 7.64 7.51 7.08; C3 8.34 10.51 7.17; C4 8.61 11.69 8.12; H5 7.51 10.75 6.50; H6 9.19 10.36 6.50; H7 7.76 11.89 8.77; H8 8.83 12.61 7.57; H9 9.47 11.50 8.77; C10 7.86 8.53 9.97; C11 7.52 7.10 10.42; H12 7.14 9.24 10.40; H13 8.82 8.84 10.40; H14 8.25 6.38 10.05; H15 6.55 6.79 10.04; H16 7.50 7.01 11.51"}, {"state": "AlF₃", "formula": "AlF₃", "bonded_neighbours_Å": {"Al1": "F4 1.63, F3 1.63, F2 1.63"}, "bader_charges_e": {"Al1": 2.6, "F4": -0.87}}, {"state": "(AlF(C₂H₅)₂)₂", "formula": "Al₂C₈H₂₀F₂", "bonded_neighbours_Å": {"Al1": "F18 1.83, F2 1.83, C10 1.95, C3 1.95", "Al17": "F18 1.83, F2 1.83, C26 1.95, C19 1.95"}, "bader_charges_e": {"Al1": 2.44, "Al17": 2.44, "F18": -0.92, "C26": -0.69}}, {"state": "Zn(C₂H₅)₂", "formula": "ZnC₄H₁₀", "bonded_neighbours_Å": {"Zn1": "C2 1.93, C9 1.93"}, "bader_charges_e": {"Zn1": 0.78, "C9": -0.31}}, {"state": "ZnF(C₂H₅)", "formula": "ZnC₂H₅F", "bonded_neighbours_Å": {"Zn1": "F2 1.74, C3 1.90"}, "bader_charges_e": {"Zn1": 0.99, "F2": -0.72, "C3": -0.27}}]}, "run_times": ["r²SCAN+rVV10 relaxation in our DFT code, with the learned potential PET-MAD choosing the steps, 10 runs (122 to 138 atoms): 31 to 147 s each on 16 vCPUs (AMD EPYC, Intel Xeon).", "r²SCAN+rVV10 single point in our DFT code, with a search for lower electronic states, 10 runs (122 to 138 atoms): 44 to 168 s each on 16 vCPUs (AMD EPYC, Intel Xeon, Intel Xeon 6975P-C).", "search for low forms with the learned potential PET-MAD and D3(BJ), 7 runs (122 to 138 atoms): 1,740 to 4,270 s each on 16 vCPUs (AMD EPYC, Intel Xeon).", "search for low forms with the learned potential PET-MAD and D3(BJ) (126 atoms): 1,660 s on 32 vCPUs (Intel Xeon).", "rev-vdW-DF2 single point in our DFT code, with a search for lower electronic states, 5 runs (122 to 138 atoms): 33 to 125 s each on 16 vCPUs (AMD EPYC, Intel Xeon).", "RPBE single point in our DFT code, with a search for lower electronic states, 5 runs (122 to 138 atoms): 27 to 40 s each on 16 vCPUs (AMD EPYC, AMD EPYC 9R45).", "HSE06-D3(BJ) single point in our DFT code, with a search for lower electronic states, 3 runs (122 to 126 atoms): 11 to 13 s each on one H200.", "ωB97M-V single point in our DFT code, with a search for lower electronic states, 3 runs (122 to 126 atoms): 25 to 26 s each on one H200.", "HSE06-D3(BJ) single point in our DFT code, with a search for lower electronic states, 2 runs (132 to 138 atoms): 433 to 1,022 s each on 16 vCPUs (Intel Xeon, Intel Xeon Platinum 8488C).", "ωB97M-V single point in our DFT code, with a search for lower electronic states, 2 runs (132 to 138 atoms): 1,410 to 1,820 s each on 16 vCPUs (Intel Xeon).", "search for a molecule's low forms with the learned potential OrbMol-v2, 7 runs (2 to 31 atoms): 11 to 212 s each on 8 vCPUs (AMD EPYC, Intel Xeon).", "r²SCAN+rVV10 relaxation of a molecule in our DFT code, with the learned potential OrbMol-v2 choosing the steps, 7 runs (2 to 32 atoms): 12 to 97 s each on 16 vCPUs (AMD EPYC).", "r²SCAN+rVV10 single point of a molecule in our DFT code, with a search for lower electronic states, 6 runs (2 to 16 atoms): 29 to 80 s each on 8 vCPUs (AMD EPYC).", "rev-vdW-DF2 single point of a molecule in our DFT code, with a search for lower electronic states, 6 runs (2 to 16 atoms): 18 to 55 s each on 8 vCPUs (AMD EPYC).", "RPBE single point of a molecule in our DFT code, with a search for lower electronic states, 6 runs (2 to 16 atoms): 9 to 28 s each on 8 vCPUs (AMD EPYC).", "HSE06-D3(BJ) single point of a molecule in our DFT code, with a search for lower electronic states, 3 runs (2 to 8 atoms): 19 to 24 s each on 8 vCPUs (AMD EPYC).", "ωB97M-V single point of a molecule in our DFT code, with a search for lower electronic states, 3 runs (2 to 8 atoms): 63 to 66 s each on 8 vCPUs (AMD EPYC).", "HSE06-D3(BJ) single point of a molecule in our DFT code, with a search for lower electronic states, 3 runs (9 to 16 atoms): 10 to 19 s each on one H200.", "ωB97M-V single point of a molecule in our DFT code, with a search for lower electronic states, 3 runs (9 to 16 atoms): 15 to 24 s each on one H200.", "r²SCAN+rVV10 single point of a molecule in our DFT code, with a search for lower electronic states (32 atoms): 60 s on 16 vCPUs (AMD EPYC).", "rev-vdW-DF2 single point of a molecule in our DFT code, with a search for lower electronic states (32 atoms): 95 s on 16 vCPUs (Intel Xeon).", "RPBE single point of a molecule in our DFT code, with a search for lower electronic states (32 atoms): 47 s on 16 vCPUs (AMD EPYC 9755).", "HSE06-D3(BJ) single point of a molecule in our DFT code, with a search for lower electronic states (32 atoms): 167 s on 16 vCPUs (AMD EPYC 9755).", "ωB97M-V single point of a molecule in our DFT code, with a search for lower electronic states (32 atoms): 483 s on 16 vCPUs (AMD EPYC 9755)."]}